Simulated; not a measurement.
{"formula": "Tl2Pb2Se3", "space_group": "C2/m", "property": "refractive index and optical absorption", "method": {"name": "r²SCAN+rVV10 by independent particles, moved to HSE06's gap, without excitons, local fields, phonons or spin–orbit coupling", "program": "dft", "known_error": "In our tests on 54 crystals with direct gaps over 1.2 eV, it missed the refractive index measured below the gap by 3% on average, while Abbe numbers were about a quarter too high, and absorption near the edge was often only half the measured."}, "notes": ["If p, d or f levels of Tl and Pb form a band edge, spin–orbit coupling mixes them, which can shrink the spread between polarisations.", "The onsets share the error of HSE06's gap. In our tests on 56 compounds of Tl, Pb or Bi, HSE06 without spin–orbit coupling missed the measured gap by 0.5 eV on average, and was usually too wide.", "Coordinates of k are in the reciprocal axes of the conventional cell.", "The remaining notes are on the crystal's structure and ground state.", "The ground state's two gaps alone don't show whether spin–orbit coupling has inverted the bands.", "Without spin–orbit coupling, the gap in r²SCAN+rVV10 of a compound of Pb, Bi or Po can be far wider than the real one, as it is in PbTe and Bi₂Te₃.", "With spin–orbit coupling a gap in r²SCAN+rVV10 is usually too narrow, unless the bands are inverted, so it needn't be nearer the real one than the gap without."], "caution": "Some of these results are doubtful; see the notes after them.", "values": {"refractive_index_at_long_wavelengths": 3.71, "electronic_permittivity": 13.8, "refractive_index_at_589_nm": 5.07, "refractive_index_at_589_nm_by_polarisation": {"at 36° from c": 4.73, "along b": 4.97, "at 32° from a": 5.49}, "birefringence_at_long_wavelengths": 0.272, "birefringence_at_589_nm": 0.761, "abbe_number": null, "onset_of_direct_absorption_at_1_per_μm_eV": 1.41, "onset_above_band_gap_eV": 0.75, "onset_of_direct_absorption_at_10_per_μm_eV": 1.85, "direct_absorption_at_589_nm_per_μm": 25, "efficiency_of_an_ideal_solar_cell_0.5_μm_thick_by_direct_absorption_percent": 11.3}, "structure": {"cell": {"a": 14.459, "b": 4.318, "c": 6.818, "beta": 93.45}, "sites": [["Tl", "4i", 0.109, 0, 0.4049], ["Pb", "4i", 0.3685, 0, 0.1351], ["Se", "2a", 0, 0, 0], ["Se", "4i", 0.2746, 0, 0.7646]], "relaxed_in": "r²SCAN+rVV10", "starting_structure": "a calculated one from the Alexandria database"}, "ground_state": {"method": "r²SCAN+rVV10", "program": "dft", "energy_above_hull_meV_per_atom": 32, "magnetic_order": "none"}, "notes_on_the_results": {"notes": ["Every transition is moved up by 0.15 eV, which makes the least direct gap 1.20 eV, as in HSE06. The band gap in HSE06 is 0.65 eV, and without phonons nothing is absorbed between the two.", "The transition across r²SCAN+rVV10's least direct gap, at the zone-boundary point k = (1, 0, 0), is allowed: its Kane energy 2|p|²/m is 1.21 eV, as a mean over polarisations.", "Some polarisation reaches 1 per μm at 1.36 eV, and at 1.57 eV all of them do, a spread of 0.21 eV. The first polarisation lies at 41° from c and the last at 37° from a, 82° apart.", "Up to 8 eV, the mean ε₂, smoothed by 0.1 eV, has a peak of 25 at 3.2 eV.", "Light of 589 nm lies above the direct gap, so the index there is the real part of a complex one, which we haven't tested and which can change fast with the wavelength. The mean index doesn't rise from 656 nm to 486, where it is 4.95 and 4.62, so it has no Abbe number.", "Sunlight (AM1.5G) offers 61.1 mA/cm² above the band gap of 0.65 eV, of which a film 500 nm thick on a mirror, with no reflection at its front, absorbs 33.5 by direct transitions. With only the radiative loss of a perfect absorber with that gap, a film's efficiency would be 11.3%. With so indirect a gap a real film also absorbs with a phonon's help, as silicon does, and could be far more efficient.", "Spin–orbit coupling, which is left out, narrows the least direct gap by 0.43 eV, and may move the onsets by as much. A solar cell's efficiency could be far from this one.", "Spin–orbit coupling may invert these bands, which would make this spectrum's edge false."]}, "run_times": {"this_property": ["HSE06 single point with band energies (7 atoms, 80 k-points, bands at 9 k-points): 15 s on 16 vCPUs (AMD EPYC).", "r²SCAN+rVV10 single point with independent-particle optics (7 atoms, 162 k-points, 89 bands, k·p interpolation between the k-points): 81 s on 4 vCPUs (Intel Xeon).", "r²SCAN+rVV10 single point with independent-particle optics (7 atoms, 162 k-points, 1 k-point for the optics, 12 empty bands): 40 s on 4 vCPUs (Intel Xeon).", "Together these used 12 vCPU-minutes."]}}